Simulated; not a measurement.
{"formula": "BeBr2", "space_group": "Ibam", "property": "relaxed structure and ground state", "method": {"name": "HSEsol", "program": "dft", "in_general": "The crystal is relaxed with density functional theory in a plane-wave PAW code, using HSEsol, a hybrid of PBEsol with a quarter of exact exchange at short range, with spin. DFT starts from a learned potential's guess (PET-MAD or PET-OMat) where that lies near the starting structure, and from the starting structure too where the guess goes far. A few collinear magnetic orders are tried wherever a moment survives, and the relaxation keeps the starting symmetry unless such an order lowers it. All this is at 0 K, for perfectly ordered crystals, without zero-point energy, spin–orbit coupling, a Hubbard U or long-range dispersion forces. Here r²SCAN relaxes each crystal first and searches its magnetic orders. HSEsol then relaxes it again on a coarser k-mesh, and its energy is corrected to the usual mesh by the change that r²SCAN shows between the two. In HSE06, where we tested it, that leaves an error of about 2 meV per atom in an insulator, and up to 20 in a metal. Where both functionals give a crystal no moments and a gap of over 0.15 eV, and r²SCAN shows that the coarser mesh displaces its structure, that is corrected in the same way.", "caveats": ["HSEsol keeps HSE06's screening length, which HSE06's authors chose partly by its agreement with 13 solids' measured band gaps, and this crystal may have been among them."]}, "structure": {"cell": {"a": 5.927, "b": 10.986, "c": 5.519}, "sites": [["Be", "4a", 0, 0, 0.25], ["Br", "8j", 0.2003, 0.1083, 0]], "relaxed_in": "HSEsol", "starting_structure": "a measured one from the Crystallography Open Database", "before_relaxation": {"space_group": "Ibam", "cell": {"a": 5.569, "b": 10.405, "c": 5.543}, "sites": [["Be", "4a", 0, 0, 0.25], ["Br", "8j", 0.2142, 0.115, 0]]}}, "values": {"volume_Å3_per_atom": 29.94, "density_g_per_cm3": 3.12, "formation_energy_eV_per_atom": -1.153, "band_gap_eV": 6.42, "least_direct_gap_eV": 6.67, "magnetic_order": "none"}, "measured": ["Measured at an unlisted temperature: a = 5.569 Å, b = 10.405 Å and c = 5.543 Å (Zhurnal Neorganicheskoi Khimii 45, 1619, 2000; COD 1526850). The relaxed volume is 11.9% larger. In the measured cell, the relaxed fractional coordinates put every atom within 0.11 Å of its measured place."], "notes_on_the_results": {"notes": ["Relaxed BeBr₂: space group Ibam, 6 atoms in the primitive cell, 29.94 Å³ per atom, 3.12 g/cm³", "Neighbours: Be has 4 Br at 2.17 Å [BeBr₄ tetrahedron, angles 101 to 114°]. Br has 2 Be at 2.17 Å (79° apart). The shortest Be–Be distance is 2.76 Å.", "The strongest bonds, judged by their lengths, form chains, and the shortest contact between those is Br–Br at 4.20 Å.", "Formation energy: −1.153 eV per atom, from hcp Be (space group P6_3/mmc) and solid Br₂ (space group Cmce).", "Magnetism: no moments.", "r²SCAN had relaxed the crystal to 28.71 Å³ per atom.", "Band gap (HSEsol): 6.42 eV, indirect, from a point near k = (0.54, 0, 0) to Γ. The least direct gap is 6.67 eV, at Γ. On this structure r²SCAN's gap is 5.99 eV, and its least direct gap is 6.23 eV. Here k is in the reciprocal axes of the conventional cell."]}, "run_times": {"this_calculation": ["r²SCAN single point, 3 runs (6 atoms): from 3 s (16 k-points) to 5 s (240 k-points) on 4 vCPUs (AMD EPYC), summing to 13 s.", "r²SCAN relaxation, 2 runs (6 atoms): 5 s (72 k-points, 6 steps) and 6 s (245 k-points, 2 steps) on 4 vCPUs (AMD EPYC).", "HSEsol relaxation (6 atoms, 16 k-points, 8 steps): 33 s on 16 vCPUs (AMD EPYC).", "r²SCAN single point with band energies, 2 runs (6 atoms, 72 k-points): 5 s (bands at 11 k-points) and 8 s (bands at 76 k-points) on 4 vCPUs (AMD EPYC).", "HSEsol single point with band energies (6 atoms, 32 k-points, bands at 3 k-points): 18 s on 16 vCPUs (AMD EPYC).", "Together these used 16 vCPU-minutes."]}}